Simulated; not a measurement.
{"step": "H2O* → OH* + H*", "covered_by": "(Cp)*, 3 in the cell, or 1.7 a nm²", "abbreviations": {"Cp": "cyclopentadienyl, C5H5"}, "face": "Rh(211)", "about": "Part of a network of reactions for the thermal atomic layer deposition of Rh on itself. The slab was cut from the crystal at rev-vdW-DF2's lattice (a = 3.811 Å), and is 8.4 Å thick, with its lowest 50% of atoms held. It has (111) terraces three atoms wide, between (100) steps. In rev-vdW-DF2's tests of this slab with Cl, CO and an adatom, a finer k-mesh than the energies' moved an energy of adsorption by up to 0.02 eV (1.3%), a wider cell (where the site was the same) by 0.006 eV (0.4%), and more held layers by 0.03 eV (1.7%), where the percentages are of those energies' mean size. The clean slab has no moment in rev-vdW-DF2, but r²SCAN+rVV10 has a magnetic state that is 2 meV an atom lower, which isn't used.", "method": "Plane-wave PAW DFT in our DFT code. rev-vdW-DF2 made the structures and vibrations, from starts that learned potentials proposed, and r²SCAN+rVV10, optB88-vdW and RPBE are single points on those structures. optB88-vdW is close kin to rev-vdW-DF2, so their agreement shows little. RPBE has no dispersion, so it binds large fragments too weakly, to the slab and to each other. A star marks what is adsorbed. Energies are electronic, with no zero-point energy unless they say so. PET-MAD ran with D3 dispersion. The slab is Rh120, with its lowest 60 atoms held, in a cell of 1.78 nm² by 25 Å, with a dipole correction. Its k-mesh is 2×2 shifted for structures and 2×2 shifted for energies, which are extrapolated from a Gaussian smearing of 0.2 eV. Each energy had a search for lower electronic states. rev-vdW-DF2's also tested for a magnet, and the other methods have spin only where it found one. In a bond or a structure the slab's atoms are marked (s) and the layer's (l), and z is from the slab's highest atom under the layer alone. Atoms count as bonded within 1.22 times the sum of their covalent radii plus 0.1 Å, and hollows of different stacking aren't told apart. Wavenumbers are with the slab held still, so by the reduced mass the stretch of a bond to one of its atoms is too low, by up to about half where that atom is much the lighter. The layer is held still too, so the stretch of a heavy atom's bond to one of its light atoms can be several times too low. The layer's copies are spectators, and whatever the equation names is added to them. Every structure has that same count, which stay whole on the slab but are arranged anew, and its energy is taken against the layer alone, as its own search arranged it, which needn't be the lowest way. What is added can squeeze the spectators into the rest of a small cell, which can cost more than on a wide face at this coverage. Only a metal atom that is added, bare or in a complex, may bond to spectators, and not if one of its ligands is their like. Any other bond to one counts as another species, and so as another step. Whether such a layer would form, or last at a process's temperature, isn't tested here. Each reactant and product is at its lowest found, in a cell of its own with the whole layer.", "the_layer_alone_in_rev-vdW-DF2": {"copies_by_their_bonds": {"C to 1 Rh (×5)": 3}}, "search": "The learned potential PET-MAD began 18 scans and 40 guesses with the bonds half made, tried tops in 64 further arrangements of the spectators, and refined the lowest. DFT tried 3 of its lowest paths, and a lower one may exist. Moves between sites, of the spectators too, are taken to be faster than the step.", "known_errors": ["Against 15 barriers of small molecules on Ru, Rh, Ir and NiAl, derived from measurements (three are those of functionals that match molecular beams, one of them RPBE), the mean absolute error was 0.41 eV (46% of the mean size) in rev-vdW-DF2, 0.50 (55%) in r²SCAN+rVV10, 0.35 (39%) in optB88-vdW and 0.16 (18%) in RPBE. On average rev-vdW-DF2 put the 7 from the gas 0.56 eV (77%) too low, the 5 splittings on the surface 0.29 eV (31%) too low and the 3 recombinations 0.28 eV (22%) too high. In rev-vdW-DF2, 29 differences between them of over 0.2 eV (0.87 on average) were 58% off, and 86% had the right sign. So rev-vdW-DF2 missed our pass mark (0.2 eV and 25%, with differences under 50% off and 85% right in sign). RPBE met it. Trends between faces are barely tested. No measured case had a halogen, a precursor or a large ligand, or was on Mo or a silicide.", "That check is of clean faces. Among spectators only two values were checked, water's binding among O on Ru and CO's barrier to burning among O on Rh (with 0.44 of a layer, against the measured 0.5), and the mean absolute error was 0.18 eV (20% of the mean size) in rev-vdW-DF2, 0.33 (37%) in r²SCAN+rVV10, 0.18 (21%) in optB88-vdW and 0.27 (30%) in RPBE. These are too few for a pass.", "A lower arrangement may exist. A fragment that is no step's reactant has seldom had such a start.", "Of 161 random states and tops on covered faces, a search twice as long from another seed found one lower by over 0.1 eV for 29 (18%), by 1.12 eV at most, and only a higher one for 25. It found one for 1 of the 2 that had none.", "In 14 random cases with no spin in the narrower cells, VASP's r²SCAN+rVV10 gave the saddles' heights over their two ends within 0.008 eV of this program's on average (1.0% of their mean size), and 0.04 eV at worst."], "outcome": "The top is a saddle that was converged on DFT's forces, with a negative curvature along its mode. DFT relaxations from its two sides gave the structures before and after it. Those could stop at 0.05 eV/Å, so either may be a shelf and no true minimum.", "top_above_the_reactants_eV": {"covered": {"rev-vdW-DF2": 0.7, "r²SCAN+rVV10": 0.75, "optB88-vdW": 0.72, "RPBE": 0.8, "range": "0.10 eV, 13% of their mean size (0.05 eV without RPBE)"}, "clean": {"rev-vdW-DF2": 0.64, "r²SCAN+rVV10": 0.65, "optB88-vdW": 0.69, "RPBE": 0.86}}, "top_above_the_free_molecule_eV": {"covered": {"rev-vdW-DF2": 0.07, "r²SCAN+rVV10": -0.02, "optB88-vdW": 0.08, "RPBE": 0.65, "range": "0.67 eV, 327% of their mean size (0.10 eV without RPBE)", "signs": "too near zero to tell"}, "clean": {"rev-vdW-DF2": -0.01, "r²SCAN+rVV10": -0.15, "optB88-vdW": 0.04, "RPBE": 0.63}}, "top_above_the_products_eV": {"covered": {"rev-vdW-DF2": 1.2, "r²SCAN+rVV10": 1.36, "optB88-vdW": 1.22, "RPBE": 1.25, "range": "0.16 eV, 13% of their mean size (0.16 eV without RPBE)"}, "clean": {"rev-vdW-DF2": 1.13, "r²SCAN+rVV10": 1.23, "optB88-vdW": 1.18, "RPBE": 1.26}}, "reaction_energy_eV": {"covered": {"rev-vdW-DF2": -0.5, "r²SCAN+rVV10": -0.61, "optB88-vdW": -0.5, "RPBE": -0.45, "range": "0.16 eV, 31% of their mean size (0.11 eV without RPBE)", "signs": "agree"}, "clean": {"rev-vdW-DF2": -0.49, "r²SCAN+rVV10": -0.58, "optB88-vdW": -0.49, "RPBE": -0.4}}, "rise_of_the_top_from_the_clean_face_eV": {"rev-vdW-DF2": 0.08, "r²SCAN+rVV10": 0.13, "optB88-vdW": 0.04, "RPBE": 0.02, "range": "0.11 eV, of values near zero (0.09 eV without RPBE)", "signs": "too near zero to tell"}, "rates": {"about": "By transition-state theory, at kT/h over the highest in free energy of the top and the two sides, with no tunnelling, diffusion or count of equivalent paths. Where two fragments meet, a constant is per site, and is to be multiplied by both coverages. The adsorbate's atoms vibrate harmonically on a rigid slab, with imaginary modes and those under 50 cm⁻¹ raised to that, which understates the entropy of what is loosely bound. They leave out the layer's own vibrations and the entropy of its arrangements.", "°C": [200, 300, 400], "forward": {"rev-vdW-DF2_zero_point_change_to_the_top_eV": -0.18, "rev-vdW-DF2_prefactor_over_the_top_at_300_°C_per_s": "1.6e+12", "log10_rate_constant_per_s": {"rev-vdW-DF2": [6.6, 7.6, 8.3], "r²SCAN+rVV10": [6.0, 7.1, 7.9], "optB88-vdW": [6.4, 7.4, 8.1], "RPBE": [5.5, 6.7, 7.5], "range": [1.1, 0.9, 0.8], "range_without_RPBE": [0.6, 0.5, 0.4]}}, "backward": {"rev-vdW-DF2_zero_point_change_to_the_top_eV": -0.07, "rev-vdW-DF2_prefactor_over_the_top_at_300_°C_per_s": "1.1e+13", "log10_rate_constant_per_s": {"rev-vdW-DF2": [0.8, 3.0, 4.6], "r²SCAN+rVV10": [-0.8, 1.7, 3.4], "optB88-vdW": [0.7, 2.9, 4.4], "RPBE": [0.3, 2.6, 4.2], "range": [1.6, 1.3, 1.2], "range_without_RPBE": [1.6, 1.3, 1.2]}}, "from_the_gas": {"about": "Of an ideal gas that is trapped at every collision, and then either leaves or takes this step, on 15 sites a nm². It assumes a free way to where the path begins, which may be a ready hole in the layer, so the real chance may be orders of magnitude lower.", "collisions_per_site_and_s_at_10_Pa": [19000.0, 17000.0, 16000.0], "log10_chance_per_collision_if_the_way_in_is_free": {"rev-vdW-DF2": [-2.4, -2.4, -2.3], "r²SCAN+rVV10": [-1.4, -1.6, -1.7], "optB88-vdW": [-2.5, -2.4, -2.4], "RPBE": [-8.6, -7.5, -6.7], "range": [7.2, 5.9, 5.0], "range_without_RPBE": [1.1, 0.8, 0.7]}}}, "in_rev-vdW-DF2": {"apart": {"H2O*": "O to 1 Rh", "H*": "H to 2 Rh", "OH*": "O to 2 Rh"}, "along_the_path": {"before": {"eV_against_the_top_on_the_structures_mesh": -0.71, "parting_O1–H2_Å": 0.99, "bonded": "O to 1 Rh"}, "top": {"eV_against_the_top_on_the_structures_mesh": 0.0, "parting_O1–H2_Å": 1.54, "bonded": "O to 1 Rh; H to 1 Rh"}, "after": {"eV_against_the_top_on_the_structures_mesh": -0.62, "parting_O1–H2_Å": 3.35, "bonded": "O to 1 Rh; H to 3 Rh"}}, "at_the_top": {"bonds_to_the_slab_Å": {"O1–Rh(s)": [2.06], "H2–Rh(s)": [1.7]}, "own_bonds_Å": {"O1–H3": 0.98}, "bader_charge_e": -0.29, "bader_charges_e": {"O1": -0.97, "H2": 0.16, "H3": 0.53}, "work_function_eV": {"the_layer_alone": 4.18, "with_it": 4.24}, "wavenumbers_cm-1": "756i 98 170 372 411 711 814 1107 3580", "to_the_nearest_spectators_Å": ["O1–H(l) 2.80", "O1–H(l) 3.18", "H2–H(l) 3.57"], "structure_Å": "O1 0.00 0.00 1.47; H2 0.89 0.31 0.26; H3 0.42 -0.86 1.68; Rh(s) -1.35 -0.40 -0.03; Rh(s) 0.81 0.05 -1.42; H(l) -1.01 2.38 2.52; H(l) -2.14 -2.22 2.26; H(l) 3.10 2.44 2.08"}}, "notes": ["Some of the clean face's values are from a cell of another width."], "doubts": ["The barrier to getting through the layer from the gas has no estimate here, and may be what limits this step."], "run_times": ["a search for a fragment's layers with the learned potential PET-MAD (220 atoms): 8,551 s on 16 vCPUs (AMD EPYC).", "anneals by molecular dynamics, and relaxations with a learned potential, and not DFT (150 atoms): 144 s on one shared H100.", "relaxations with a learned potential, and not DFT (150 atoms): 2 s on one shared H100.", "rev-vdW-DF2 relaxation of a slab in our DFT code, 4 runs (150 atoms): 359 to 1,028 s each on 16 vCPUs (AMD EPYC).", "rev-vdW-DF2 single point on a slab in our DFT code, with a search for lower electronic states, 4 runs (150 to 153 atoms): 117 to 520 s each on 16 vCPUs (AMD EPYC, Intel Xeon).", "a search for a fragment's poses with the learned potential PET-MAD (123 atoms): 554 s on 16 vCPUs (Intel Xeon).", "a search for a step's saddles with the learned potential PET-MAD, 2 runs (123 to 153 atoms): 964 to 2,036 s each on 16 vCPUs (AMD EPYC).", "a search for a fragment's poses among spectators with the learned potential PET-MAD (153 atoms): 492 s on 16 vCPUs (AMD EPYC).", "rev-vdW-DF2 search for a saddle and its ends in our DFT code, with the learned potential PET-MAD choosing the steps (153 atoms): 2,332 s on 16 vCPUs (AMD EPYC).", "r²SCAN+rVV10 single point on a slab in our DFT code, with a search for lower electronic states, 2 runs (150 to 153 atoms): 335 to 337 s each on 16 vCPUs (AMD EPYC).", "optB88-vdW single point on a slab in our DFT code, with a search for lower electronic states, 2 runs (150 to 153 atoms): 135 to 198 s each on 16 vCPUs (AMD EPYC, Intel Xeon).", "RPBE single point on a slab in our DFT code, with a search for lower electronic states, 2 runs (150 to 153 atoms): 78 to 144 s each on 16 vCPUs (AMD EPYC, Intel Xeon).", "rev-vdW-DF2 force constants of an adsorbate by finite differences in our DFT code (153 atoms): 1,354 s on 16 vCPUs (Intel Xeon)."]}